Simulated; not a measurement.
{"formula": "Ag5Mg3F12", "space_group": "P-62m", "property": "plasma frequency and Fermi velocity", "method": {"name": "r²SCAN", "program": "The DFT code and BoltzTraP2 26.3.1", "known_error": "In our tests on 28 metals, its plasma frequencies missed the measured ones by 13% in the median and were mostly too high, most of all in the magnets Fe and FeSn, at 1.7 and 2.6 times the measured."}, "notes": ["BoltzTraP2 interpolated the bands from 224 irreducible k-points. The sums over the Fermi surface are at 300 K, without spin–orbit coupling. The plasma frequency is Drude's, unscreened. All electrons are taken to have one mean free path λ, which isn't calculated. Correlations that make electrons heavier are left out.", "These are the figures of the magnetic order that is given, and can change much with that order.", "The remaining notes are on the crystal's structure and ground state.", "Without a U, r²SCAN can turn an insulating oxide or halide with moments into a metal.", "r²SCAN can give a metal moments that are too large, or that the real one lacks, and can choose the wrong order."], "caution": "The crystal's structure or ground state is in some doubt; see the notes after the results.", "structure": {"cell": {"a": 9.786, "c": 3.083}, "sites": [["Ag", "2c", "1/3", "2/3", 0], ["Ag", "3f", 0.2782, 0, 0], ["Mg", "3g", 0.6592, 0, 0.5], ["F", "3f", 0.5319, 0, 0], ["F", "3f", 0.7946, 0, 0], ["F", "6k", 0.213, 0.4459, 0.5]], "relaxed_in": "r²SCAN", "starting_structure": "a calculated one from the Alexandria database"}, "values": {"plasma_frequency_eV": 0.67, "rms_fermi_velocity_1e5_m_per_s": 0.7, "resistivity_times_mean_free_path_1e-16_ohm_m2": 89.5, "lowest_plasma_frequency_eV": 0.4, "highest_plasma_frequency_eV": 1.0, "resistivity_times_mean_free_path_along_best_axis_1e-16_ohm_m2": 40.7, "resistivity_times_mean_free_path_along_worst_axis_1e-16_ohm_m2": 223, "spin_polarisation_of_current_percent": -93}, "ground_state": {"method": "r²SCAN", "program": "dft", "energy_above_hull_meV_per_atom": 33, "magnetic_order": "ferromagnetic", "kind_of_order_is_decided_in_this_method": false}, "notes_on_the_results": {"notes": ["The plasma frequency is 0.40 eV in the ab plane and 1.00 along c, with a root mean square of 0.67.", "The resistivity times λ is 223 × 10⁻¹⁶ Ω m² in the ab plane and 40.7 along c, with a harmonic mean of 89.5.", "The mean plasma frequency is 0.13 eV for the majority spin and 0.65 eV for the minority spin, which add in squares. In these sums the two spins have 0.05 and 0.39 states per eV and atom, with root-mean-square velocities of 0.39 and 0.73 × 10⁵ m/s. With one relaxation time, the current's spin polarisation is 93%, in favour of the minority spin.", "The remaining notes are on the crystal's structure and ground state.", "The magnetic order is undecided, since the lowest states are too close to rank with confidence."]}, "run_times": {"this_property": ["r²SCAN single point with band energies, 5 runs (20 atoms, 400 k-points, spin-polarised): from 42 s (bands at 40 k-points) to 1.9 min (bands at 320 k-points) on 16 vCPUs (AMD EPYC), summing to 6.0 min.", "BoltzTraP2, band interpolation and Boltzmann transport, 3 runs (20 atoms): from 6 s (17 bands, 40 irreducible k-points) to 7 s (18 bands, 224 irreducible k-points) on 4 vCPUs (AMD EPYC), summing to 19 s.", "Together these used 98 vCPU-minutes."]}}